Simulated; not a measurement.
{"formula": "Ba2CaAl2P4", "space_group": "C2/m", "property": "point defect", "of": {"defect": "K on Ba's site"}, "method": {"name": "r²SCAN+rVV10 supercell at one k-point, searched from several starting structures in PBEsol, corrected for its size, and set against HSE06's band edges", "program": "VASP 6.6.1, with our DFT code for the band edges and the permittivity, and pydefect 0.10.1 for the correction", "known_error": "Twenty-four acceptors' levels were 0.26 eV from measured ones on average, and mostly too deep; formation energies were 0.5 eV off for Schottky and Frenkel pairs, nearly all in halides, and a like calculation of neutral oxygen vacancies was 0.8 eV off."}, "notes": ["Charges from +1 to −1 were calculated, in a supercell of 54 atoms whose images lie 10.7 Å apart. There, at one mean-value k-point, away from Γ, VASP relaxed nine defect structures with PBEsol, and then, with r²SCAN+rVV10, the best at each charge that the defect held. A relaxation stops, often at its first step in the second functional, once it is predicted to gain under 4 meV more in the first or 8 meV in the second, and that gain is counted. One that runs out of steps may have up to 50 meV left. The size correction (after Kumagai and Oba) uses a static permittivity of 14.5 to 17.1 by axis.", "Only the nearest neighbours are listed, so longer bonds may be left out."], "caution": "The crystal's structure or ground state is in some doubt; see the notes after the results.", "values": {"host_band_gap_eV": 1.01, "stable_charges": [0, -1], "transition_levels": [{"charges": "0/-1", "above_valence_band_eV": 0.04, "below_conduction_band_eV": 0.97, "kind": "shallow acceptor"}], "formation_energy_with_fermi_level_at_valence_band_top_eV": {"+1": 0.96, "0": 0.65, "-1": 0.69}, "formation_energy_with_fermi_level_in_mid_gap_eV": 0.18, "growth_for_these_energies": {"favours_the_defect": "most", "chemical_potentials_from_elements_at_0_K_eV": {"K": -0.74, "Ba": -2.21}, "in_equilibrium_with": ["the phases into which the crystal would decompose, in its place", "solid Ba₃Al₂P₄ from the Materials Project", "solid K₂P₃ from the Materials Project", "solid Ba₃Al₃P₅ from the Materials Project", "solid K₃Al₂P₃ (structure by analogy)"]}}, "structure": {"cell": {"a": 15.568, "b": 4.015, "c": 7.581, "beta": 109.69}, "sites": [["Ba", "4i", 0.1233, 0, 0.5421], ["Ca", "2a", 0, 0, 0], ["Al", "4i", 0.329, 0, 0.0229], ["P", "4i", 0.2109, 0, 0.1747], ["P", "4i", 0.4723, 0, 0.2469]], "relaxed_in": "r²SCAN+rVV10", "starting_structure": "a calculated one from the Alexandria database"}, "ground_state": {"method": "r²SCAN+rVV10", "program": "our DFT code", "energy_above_hull_meV_per_atom": 6, "magnetic_order": "none"}, "notes_on_the_results": {"notes": ["Aligned by the mean electrostatic potential, HSE06's valence-band top lies 0.27 eV below r²SCAN+rVV10's, and its conduction-band bottom 0.11 eV above r²SCAN+rVV10's, whose gap is 0.64 eV with the supercell's settings. Unless it is said below, a deep level stays put while those edges move, so its depth changes by that edge's shift.", "The level (0/−1) is shallow: no deeper state of its hole was found by a search that began in PBEsol, and a hydrogen-like model with a calculated band mass of 0.77 free-electron masses binds it by roughly 0.04 eV. No positive state was found to be stable in the gap (though the crossing (+1/−1) lies only 0.13 eV inside the valence band).", "At a charge of −1, it has 7 P at 3.36 to 3.41 Å, 3 Ba at 3.63 to 3.95 Å, 3 Al at 3.74 to 3.91 Å and 1 Ca at 3.85 Å, where Ba had 7 P at 3.23 to 3.49 Å, 3 Ba at 3.67 to 4.02 Å, 3 Al at 3.72 to 3.96 Å and 1 Ca at 3.91 Å.", "At a charge of +1 it or the atoms near it can rearrange, but the best such structure that was found misses being stable by 0.31 eV where it comes nearest: it has 7 P at 3.12 to 3.41 Å, 1 Ca at 3.64 Å and 2 Al at 3.89 Å, where Ba had 7 P at 3.23 to 3.49 Å, 1 Ba at 3.67 Å, 2 Al at 3.72 Å and 1 Ca at 3.91 Å (of which 1 Ba is now 4.10 Å away), and lies 0.5 Å off the site, and 2 P atoms have moved 0.8 to 0.9 Å towards the defect's site, and two P have formed a bond of 2.34 Å.", "These energies put the crystal 6 meV per atom above its competing phases of other formulas, which is within the functional's error, so it is taken as level with them, which narrows the chemical potentials' range or fixes them.", "With the Fermi level less than 0.33 eV below the conduction-band bottom its energy is below zero, so it would form until it had pushed the Fermi level back.", "The remaining notes are on the crystal's structure and ground state.", "At its size, the gap in r²SCAN+rVV10 is typically 20 to 40% too narrow, by our tests, and can be under half the real one."]}, "run_times": {"this_property": ["Our DFT code, r²SCAN single point, 2 runs (9 atoms): 9 s (48 k-points) and 17 s (200 k-points) on 4 vCPUs (AMD EPYC).", "Our DFT code, r²SCAN single point with band energies (9 atoms, 108 k-points, bands at 179 k-points): 9 s on 16 vCPUs (AMD EPYC).", "Our DFT code, r²SCAN single point with band energies, 2 runs (9 atoms, 108 k-points): 12 s (bands at 37 k-points) and 20 s (bands at 32 k-points) on 4 vCPUs (AMD EPYC).", "Our DFT code, HSE06 single point with band energies (9 atoms, 80 k-points, bands at 3 k-points): 2.0 min on 16 vCPUs (AMD EPYC).", "Our DFT code, r²SCAN single point with band energies (9 atoms, 96 k-points, bands at 4 k-points): 12 s on 4 vCPUs (AMD EPYC).", "Our DFT code, r²SCAN DFPT Γ-point phonons, permittivity and Born charges with their ground state (9 atoms, 200 k-points, 945-point k-mesh for the density and further k-points of its own for the field's response): 1.7 min on 16 vCPUs (AMD EPYC).", "pydefect, finite-size charge corrections, 8 runs: 2 to 3 s each on 4 vCPUs (Intel Xeon), summing to 17 s.", "Its runs, timed or not, include those on the perfect crystal, and any on an element, but not those behind its hull of competing phases."]}}